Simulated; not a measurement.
{"subject": "A step of wet etching: the B–O bond of [BF₃–OSiH₃]⁻, attacked in water by water, helped by H₃PO₄, with 3 further water molecules", "context": "The cluster is a free molecule that stands for one site of borosilicate glass, with no lattice to hold it. The etchant is met in hot phosphoric acid. Clusters and etchants are crossed systematically, so this needn't be a workable etch, and one step's rate isn't a film's etch rate.", "cluster_smiles": "F[B-:1](F)(F)[O:2][SiH3]", "etchant_smiles": "[OH2:3].OP(O)(O)=O", "numbered_atoms": "1 is the centre, 2 leaves it, and 3 or an atom like it attacks. Protons on N, O, S and halogens are free to move, so the names are of the starting forms.", "total_charge": -1, "method": {"search": "A learned potential (OrbMol-v2), with a correction for the solvent that we fitted to DFT, searched at random for the complexes, intermediates and saddles, with protons passing directly or by way of the other molecules. It kept only paths on which the named etchant breaks the named bond, though a water may bind the centre too, and which leave the cluster's other bonds whole. So an attack by another of the molecules, on another bond or on a capping group may be faster. Most of that search ran on a quicker network that we taught to copy the potential, which then refined the lowest. All structures are closed shells, so no path by way of radicals, or of the solid's own electrons and holes, was searched.", "structures_and_vibrations": "B3LYP-D4 in PySCF, in a C-PCM continuum of water with SMD's radii (but at least 2 Å for metals), then converged the lowest candidates, followed each saddle downhill to both its ends by relaxations in short steps, and gave the vibrations, by differences of its forces. Its basis is def2-SVP on H to F, and def2-TZVP on heavier atoms without the main groups' f functions, with diffuse functions on N, chalcogens and halogens. Every structure, vibration and energy here is from DFT or beyond. ", "energies": "Final energies are single points by PySCF, in the def2-TZVPD basis with density fitting, in SMD's continuum of water at 25 °C, with SMD18's radii for Br and I and at least 2 Å for each metal. Elements past Kr have def2's scalar-relativistic core potentials, and there is no other relativity, no spin–orbit coupling and no counterpoise correction. The second continuum is C-PCM, with 1.2 times the van der Waals radii (1.32 Å for H, and at least 2.4 Å for metals) and no surface tensions. The values in a vacuum are on the same structures. There most ions with two or more negative charges don't bind their last electrons, which only the basis holds in. CCSD(T) is a composite estimate of its basis limit in a vacuum, with ωB97M-V's solvation energy added: Hartree–Fock in quadruple zeta, MP2's correlation extrapolated from triple and quadruple zeta (both by PySCF), and Psi4's DLPNO-CCSD(T) less its local MP2 in triple zeta, with its normal cut-offs, but for a tight one on pairs and looser ones on triples. The bases are jun-cc-pV(n+d)Z for H, B to F and Al to Cl, cc-pwCVnZ for the d block, and aug-cc-pwCVnZ less its highest diffuse shell for the heavier p block, with core potentials from Cu on. The d block's outer cores and the heavier p block's d shells are correlated, and other cores are frozen. On 14 small reactions of ours, the local approximation was 0.014 eV (0.6% of their mean size) from canonical CCSD(T) on average, and at most 0.04 eV (3%), and bound every complex a little too weakly.", "charges_and_bond_orders": "Charges, Wiberg's bond orders (both in intrinsic atomic orbitals) and frontier levels are ωB97M-V's in SMD. Atoms are numbered by their lines in that point's own structure, and angles are in degrees.", "free_energies": "A free energy adds to each method's energy the zero-point and thermal terms of a rigid rotor and harmonic oscillator, with Grimme's free-rotor entropy for soft modes, at 1 mol/L. Each state is the lowest arrangement that was found for it, with no symmetry number or entropy of conformers, so values are for one bond. Changes of conformer and of hydrogen bonds, the moves of protons away from an intermediate's centre or within the reactants' and products' complexes, and a metal's uptake of water are all taken to be fast.", "barriers_and_rates": "The barrier is the largest rise in free energy along the path, from the separate reactants, their complex, or any intermediate that is reached before that rise's top. B3LYP-D4, with estimated thermal terms, judges which minima off the path are so reached. But where such a minimum seemed deep enough to raise the barrier, and its way in lay within about 30 kJ/mol of that top, ωB97M-V at 25 °C settles it for all methods. Every method's barrier is along the path that is lowest by ωB97M-V, which needn't be its own lowest. Rates are Eyring's, with no tunnelling or recrossing. The continuum is that of pure water at 25 °C at every temperature, which is a rough stand-in for a hot or concentrated bath, and its own entropy is counted in the energy. Bringing molecules together costs a gas's entropy here, so a barrier from the separate reactants probably grows too fast with temperature, by roughly 15 kJ/mol in 100 K, and these rates give no reliable activation energy."}, "known_errors": "These calculations missed their check against measurements, in every method. On 31 measured rates of molecules in water, ωB97M-V's barriers are 13 kJ/mol (17%) off on average, which is over a hundredfold in rate. It orders 49 of 53 clearly different pairs of molecules' rates rightly, but its differences are about as far off as the measured ones are large. Against 19 etch rates of Si, Ge and their compounds, each taken as one site's barrier, it's 27 kJ/mol (30%) off, and orders only 16 of 21 clear pairs rightly, so it doesn't predict selectivities. Its 22 activation energies are 30 kJ/mol (51%) too low on average. No molecule tested an oxidation, fluoride's attack on Si, or any bond of Si or Ge but Si–O, and nothing tested HfO₂, ZrO₂, a low-k film or any III–V compound but AlN. For four reactions of fluoroborates, ωB97M-V's barriers are 16 kJ/mol (17%) off on average. Water's own path also runs in such a bath, so a barrier above water's doesn't mean that this etchant slows the step. In our own tests, three new searches in place of the one, with an earlier and less thorough way of following them up, moved 102 barriers by 4 kJ/mol (6%) on average, 13 of them by over 10, and by at most 26. Converging and vibrating the structures again in a triple-zeta basis on every atom moved 21 smaller cases' barriers by 1.2 kJ/mol (1.4%) on average, and by at most 4. The forces leave out the grid's response. Adding it, on a finer grid, moved 34 structures' free energies by 0.3 kJ/mol on average (0.4% of a typical barrier), and by at most 3.", "separate_reactants": {"about": "The zero of every level is the cluster alone at 1 mol/L, and the etchant together with its waters at 1 mol/L, each in the continuum.", "cluster": {"centre": "B2", "centre's_charge": 1.06, "centre's_neighbours": [{"atoms": "B2–O5", "group": "O(Si), which leaves", "length_ang": 1.44, "bond_order": 0.79, "charge": -0.94, "hydrogen_bonds_accepted": 0}, {"atoms": "B2–F1", "group": "F", "length_ang": 1.418, "bond_order": 0.7, "charge": -0.53, "hydrogen_bonds_accepted": 0, "angle_from_the_leaving_atom": 110}, {"atoms": "B2–F3", "group": "F", "length_ang": 1.425, "bond_order": 0.7, "charge": -0.54, "hydrogen_bonds_accepted": 0, "angle_from_the_leaving_atom": 111}, {"atoms": "B2–F4", "group": "F", "length_ang": 1.427, "bond_order": 0.69, "charge": -0.54, "hydrogen_bonds_accepted": 0, "angle_from_the_leaving_atom": 111}], "highest_filled_eV": -10.621, "lowest_empty_eV": 0.88}, "etchant_with_its_waters": {"molecules": "H₃PO₄ + 4 H₂O", "highest_filled_eV": -11.133}}, "mechanism": "direct: no adduct of the new group was found to lie on the path", "lowest_path_found": [{"point": "the reactants' complex", "molecules": "BSiH₃OF₃⁻ + H₃PO₄ + 4 H₂O", "free_energy_at_25_C_kJ_per_mol": {"ωB97M-V": 11.8, "PBE0-D3(BJ)": 8.9, "r²SCAN-D4": 5.4, "LC-ωPBE-D3(BJ)": 13.5, "ωB97M-V in C-PCM": 8.0}, "energy_without_thermal_terms_by_ωB97M-V_kJ_per_mol": -43.8, "centre": "B2", "centre's_charge": 1.05, "centre's_neighbours": [{"atoms": "B2–O5", "group": "O(Si), which leaves", "length_ang": 1.448, "bond_order": 0.76, "charge": -0.89, "hydrogen_bonds_accepted": 1}, {"atoms": "B2–F1", "group": "F", "length_ang": 1.421, "bond_order": 0.7, "charge": -0.49, "hydrogen_bonds_accepted": 1, "angle_from_the_leaving_atom": 110}, {"atoms": "B2–F3", "group": "F", "length_ang": 1.427, "bond_order": 0.69, "charge": -0.5, "hydrogen_bonds_accepted": 1, "angle_from_the_leaving_atom": 110}, {"atoms": "B2–F4", "group": "F", "length_ang": 1.41, "bond_order": 0.73, "charge": -0.5, "hydrogen_bonds_accepted": 0, "angle_from_the_leaving_atom": 111}]}, {"point": "saddle 1", "what": "Between the two ends of its descents, B2–O7 forms, B2–O5 breaks and H23 moves from O11 to O5.", "unstable_mode_per_cm": "141i", "that_mode_mostly_changes": ["B2–O7", "B2–O5"], "free_energy_at_25_C_kJ_per_mol": {"ωB97M-V": 121.3, "PBE0-D3(BJ)": 130.5, "r²SCAN-D4": 118.4, "LC-ωPBE-D3(BJ)": 138.1, "ωB97M-V in C-PCM": 125.9}, "energy_without_thermal_terms_by_ωB97M-V_kJ_per_mol": 71.4, "centre": "B2", "centre's_charge": 1.14, "centre's_neighbours": [{"atoms": "B2–O5", "group": "OH(Si), which leaves", "length_ang": 2.498, "bond_order": 0.11, "charge": -0.9, "hydrogen_bonds_accepted": 0}, {"atoms": "B2–F1", "group": "F", "length_ang": 1.325, "bond_order": 0.86, "charge": -0.43, "hydrogen_bonds_accepted": 0, "angle_from_the_leaving_atom": 87}, {"atoms": "B2–F3", "group": "F", "length_ang": 1.332, "bond_order": 0.86, "charge": -0.43, "hydrogen_bonds_accepted": 0, "angle_from_the_leaving_atom": 94}, {"atoms": "B2–F4", "group": "F", "length_ang": 1.327, "bond_order": 0.86, "charge": -0.44, "hydrogen_bonds_accepted": 0, "angle_from_the_leaving_atom": 88}, {"atoms": "B2–O7", "group": "OH₂", "length_ang": 2.438, "bond_order": 0.12, "charge": -0.72, "hydrogen_bonds_accepted": 1, "angle_from_the_leaving_atom": 169}]}, {"point": "the products' complex", "molecules": "BHOF₃⁻ + H₃PO₄ + SiH₄O + 3 H₂O", "free_energy_at_25_C_kJ_per_mol": {"ωB97M-V": 21.5, "PBE0-D3(BJ)": 15.2, "r²SCAN-D4": 12.1, "LC-ωPBE-D3(BJ)": 22.5, "ωB97M-V in C-PCM": 21.1}, "energy_without_thermal_terms_by_ωB97M-V_kJ_per_mol": -36.2, "centre": "B2", "centre's_charge": 1.07, "centre's_neighbours": [{"atoms": "B2–O5", "group": "OH(Si), which leaves", "length_ang": 3.714, "bond_order": 0, "charge": -0.91, "hydrogen_bonds_accepted": 1}, {"atoms": "B2–F1", "group": "F", "length_ang": 1.416, "bond_order": 0.72, "charge": -0.53, "hydrogen_bonds_accepted": 0}, {"atoms": "B2–F3", "group": "F", "length_ang": 1.441, "bond_order": 0.67, "charge": -0.51, "hydrogen_bonds_accepted": 1}, {"atoms": "B2–F4", "group": "F", "length_ang": 1.411, "bond_order": 0.72, "charge": -0.53, "hydrogen_bonds_accepted": 0}, {"atoms": "B2–O7", "group": "OH", "length_ang": 1.443, "bond_order": 0.78, "charge": -0.76, "hydrogen_bonds_accepted": 1}]}], "barrier": {"at_25_C_kJ_per_mol": {"ωB97M-V": 121.3, "PBE0-D3(BJ)": 130.5, "r²SCAN-D4": 118.4, "LC-ωPBE-D3(BJ)": 138.1, "ωB97M-V in C-PCM": 125.9}, "range_over_the_methods_kJ_per_mol": 19.7, "that_range_as_percent_of_ωB97M-V's_barrier": 16, "by_ωB97M-V_it_runs": "from the separate reactants to saddle 1", "its_parts_by_ωB97M-V_kJ_per_mol": {"energy_in_a_vacuum": 35.5, "the_continuum": 35.9, "zero_point_energy": 2.4, "thermal_enthalpy": 4.9, "minus_T_times_entropy": 42.5}, "the_same_rise_by_the_structures'_B3LYP-D4_kJ_per_mol": 125.7}, "rates": [{"celsius": 25, "barrier_by_ωB97M-V_kJ_per_mol": 121.3, "log10_of_the_rate_per_second_with_1_mol_per_L_of_etchant": {"ωB97M-V": -8.5, "PBE0-D3(BJ)": -10.1, "r²SCAN-D4": -7.9, "LC-ωPBE-D3(BJ)": -11.4, "ωB97M-V in C-PCM": -9.3}, "log10_of_the_dilute_rate_constant_from_the_separate_reactants_by_ωB97M-V_L_per_mol_s": -8.5}, {"celsius": 80, "barrier_by_ωB97M-V_kJ_per_mol": 130.0, "log10_of_the_rate_per_second_with_1_mol_per_L_of_etchant": {"ωB97M-V": -6.4, "PBE0-D3(BJ)": -7.7, "r²SCAN-D4": -5.9, "LC-ωPBE-D3(BJ)": -8.8, "ωB97M-V in C-PCM": -7.0}}, {"celsius": 160, "barrier_by_ωB97M-V_kJ_per_mol": 142.6, "log10_of_the_rate_per_second_with_1_mol_per_L_of_etchant": {"ωB97M-V": -4.2, "PBE0-D3(BJ)": -5.4, "r²SCAN-D4": -3.9, "LC-ωPBE-D3(BJ)": -6.3, "ωB97M-V in C-PCM": -4.8}}], "another_path": {"mechanism": "dissociative: the bond breaks before the new group binds", "points": ["the reactants' complex", {"point": "held point 1", "what": "No lower saddle was found for this part, in which B2–O5 breaks and H23 moves from O11 to O5. In its place this is the structure relaxed with B2–O5 held apart, from which DFT falls to the bonded side when it's let go.", "force_left_on_that_bond_eV_per_ang": 0.1, "free_energy_at_25_C_kJ_per_mol": {"ωB97M-V": 126.5, "PBE0-D3(BJ)": 125.2, "r²SCAN-D4": 121.0, "LC-ωPBE-D3(BJ)": 135.1, "ωB97M-V in C-PCM": 131.9}, "energy_without_thermal_terms_by_ωB97M-V_kJ_per_mol": 81.4, "note": "By ωB97M-V, with the thermal terms, it lies under a neighbouring minimum, and so is no barrier from that side.", "centre": "B2", "centre's_charge": 1.24, "centre's_neighbours": [{"atoms": "B2–O5", "group": "OH(Si), which leaves", "length_ang": 3.097, "bond_order": 0.03, "charge": -0.91, "hydrogen_bonds_accepted": 1}, {"atoms": "B2–F1", "group": "F", "length_ang": 1.32, "bond_order": 0.89, "charge": -0.42, "hydrogen_bonds_accepted": 0, "angle_from_the_leaving_atom": 80}, {"atoms": "B2–F3", "group": "F", "length_ang": 1.319, "bond_order": 0.89, "charge": -0.42, "hydrogen_bonds_accepted": 0, "angle_from_the_leaving_atom": 85}, {"atoms": "B2–F4", "group": "F", "length_ang": 1.318, "bond_order": 0.9, "charge": -0.42, "hydrogen_bonds_accepted": 0, "angle_from_the_leaving_atom": 107}]}, {"point": "intermediate 1", "what": "an intermediate with the bond broken and nothing in its place", "molecules": "H₂PO₄⁻ + BF₃ + SiH₄O + 4 H₂O", "free_energy_at_25_C_kJ_per_mol": {"ωB97M-V": 133.7, "PBE0-D3(BJ)": 130.4, "r²SCAN-D4": 126.0, "LC-ωPBE-D3(BJ)": 141.8, "ωB97M-V in C-PCM": 147.1}, "energy_without_thermal_terms_by_ωB97M-V_kJ_per_mol": 77.4, "centre": "B2", "centre's_charge": 1.25, "centre's_neighbours": [{"atoms": "B2–O5", "group": "OH(Si), which leaves", "length_ang": 3.284, "bond_order": 0, "charge": -0.89, "hydrogen_bonds_accepted": 2}, {"atoms": "B2–F1", "group": "F", "length_ang": 1.319, "bond_order": 0.89, "charge": -0.42, "hydrogen_bonds_accepted": 0, "angle_from_the_leaving_atom": 78}, {"atoms": "B2–F3", "group": "F", "length_ang": 1.318, "bond_order": 0.9, "charge": -0.42, "hydrogen_bonds_accepted": 0, "angle_from_the_leaving_atom": 104}, {"atoms": "B2–F4", "group": "F", "length_ang": 1.319, "bond_order": 0.9, "charge": -0.42, "hydrogen_bonds_accepted": 0, "angle_from_the_leaving_atom": 89}]}, {"point": "held point 2", "what": "No lower saddle was found for this part, in which B2–O7 forms. In its place this is the structure relaxed with B2–O7 held apart, from which DFT falls to the bonded side when it's let go.", "force_left_on_that_bond_eV_per_ang": 0.12, "free_energy_at_25_C_kJ_per_mol": {"ωB97M-V": 131.0, "PBE0-D3(BJ)": 126.7, "r²SCAN-D4": 125.0, "LC-ωPBE-D3(BJ)": 138.0, "ωB97M-V in C-PCM": 139.5}, "energy_without_thermal_terms_by_ωB97M-V_kJ_per_mol": 80.0, "note": "By ωB97M-V, with the thermal terms, it lies under a neighbouring minimum, and so is no barrier from that side.", "centre": "B2", "centre's_charge": 1.26, "centre's_neighbours": [{"atoms": "B2–O5", "group": "OH(Si), which leaves", "length_ang": 6.447, "bond_order": 0, "charge": -0.92, "hydrogen_bonds_accepted": 1}, {"atoms": "B2–F1", "group": "F", "length_ang": 1.319, "bond_order": 0.89, "charge": -0.43, "hydrogen_bonds_accepted": 0, "angle_from_the_leaving_atom": 108}, {"atoms": "B2–F3", "group": "F", "length_ang": 1.32, "bond_order": 0.89, "charge": -0.43, "hydrogen_bonds_accepted": 0, "angle_from_the_leaving_atom": 100}, {"atoms": "B2–F4", "group": "F", "length_ang": 1.318, "bond_order": 0.89, "charge": -0.43, "hydrogen_bonds_accepted": 0, "angle_from_the_leaving_atom": 63}, {"atoms": "B2–O7", "group": "OH₂", "length_ang": 3.096, "bond_order": 0.04, "charge": -0.77, "hydrogen_bonds_accepted": 1, "angle_from_the_leaving_atom": 30}]}, "the products' complex"], "barrier_at_25_C_kJ_per_mol": {"ωB97M-V": 133.7, "PBE0-D3(BJ)": 130.4, "r²SCAN-D4": 126.0, "LC-ωPBE-D3(BJ)": 141.8, "ωB97M-V in C-PCM": 147.1}}, "net_reaction": {"about": "That bond's reaction with the neutral reagent, between separate molecules in the continuum with no explicit water, each at 1 mol/L but for water, which is pure. Against eight measured equilibria, ωB97M-V's net reactions are 28 kJ/mol (109%) too favourable for the four in which HF replaces a borate's OH, and 6 (47%) off on average for the rest.", "smiles": "F[B-](F)(F)O[SiH3] + O >> O[B-](F)(F)F + O[SiH3]", "free_energy_at_25_C_kJ_per_mol": {"ωB97M-V": 2.9, "PBE0-D3(BJ)": 1.7, "r²SCAN-D4": 3.6, "LC-ωPBE-D3(BJ)": 2.0, "CCSD(T)": 3.3, "ωB97M-V in C-PCM": 5.2}, "energy_without_thermal_terms_by_ωB97M-V_kJ_per_mol": 17.3}, "starts_in_the_search": 8904, "series": ["B⁻–OSiH₃, with OH or F on the centre, in which what changes is the number of F groups on the centre", "[BF₃–OSiH₃]⁻ with each etchant"], "structures_ang": {"the separate cluster": ["F 1.188 2.254 0.583", "B 0.129 1.329 0.396", "F -0.932 1.999 -0.279", "F -0.358 0.935 1.679", "O 0.596 0.196 -0.359", "Si -0.020 -1.318 -0.469", "H 0.106 -2.059 0.814", "H -1.457 -1.297 -0.852", "H 0.748 -2.039 -1.512"], "the reactants' complex": ["F -1.025 1.957 1.502", "B 0.391 2.007 1.607", "F 0.897 2.565 0.395", "F 0.742 2.858 2.676", "O 0.925 0.675 1.802", "Si 2.123 0.216 2.853", "O -2.616 -3.029 -1.773", "O 0.029 -2.411 -1.965", "P 0.502 -1.176 -1.286", "O 0.000 -1.181 0.209", "O 2.070 -1.108 -1.305", "O 0.033 0.169 -1.934", "O 3.081 1.191 -0.654", "O -2.064 1.228 -0.997", "O -3.799 -0.821 -0.690", "H 3.320 1.076 2.696", "H 2.457 -1.184 2.509", "H 1.649 0.288 4.256", "H -2.720 0.494 -0.847", "H -1.653 -2.824 -1.875", "H -2.937 -3.190 -2.674", "H 0.340 -0.437 0.797", "H 2.474 -0.207 -1.055", "H 3.399 1.663 -1.439", "H 2.344 1.734 -0.308", "H -0.843 0.591 -1.565", "H -1.787 1.519 -0.106", "H -3.951 -1.031 0.244", "H -3.378 -1.635 -1.071"], "saddle 1": ["F -1.044 0.004 -1.349", "B -1.581 1.203 -1.516", "F -2.634 1.334 -2.323", "F -1.111 2.273 -0.887", "O -2.984 0.729 0.496", "Si -4.250 -0.314 0.306", "O 0.132 1.550 -3.215", "O 1.064 -0.534 3.218", "P 0.265 -0.165 1.875", "O 0.373 -1.484 0.968", "O -1.180 -0.010 2.261", "O 0.945 0.990 1.192", "O 2.771 -1.463 -0.260", "O 2.144 0.983 -1.214", "O 3.579 -1.062 2.393", "H -5.228 0.349 -0.587", "H -3.813 -1.594 -0.311", "H -4.893 -0.620 1.611", "H 0.091 0.952 -3.979", "H 0.193 2.438 -3.600", "H 2.024 -0.728 3.021", "H 1.241 -1.565 0.487", "H -2.278 0.469 1.166", "H 3.059 -2.146 -0.885", "H 2.632 -0.630 -0.785", "H 1.641 1.045 -0.360", "H 1.482 1.129 -1.919", "H 3.951 -1.881 2.754", "H 3.409 -1.254 1.442"], "the products' complex": ["F -2.195 1.914 -2.966", "B -1.109 1.351 -2.253", "F -1.211 -0.079 -2.389", "F 0.107 1.763 -2.840", "O -2.913 0.619 0.910", "Si -3.734 -0.780 0.566", "O -1.114 1.750 -0.866", "O 1.667 -0.002 2.702", "P 0.412 0.079 1.769", "O 0.220 -1.316 1.080", "O -0.796 0.461 2.554", "O 0.800 1.115 0.648", "O 0.890 -1.570 -1.369", "O 2.957 0.201 -0.891", "O 3.830 -0.784 1.519", "H -4.439 -1.290 1.770", "H -4.718 -0.435 -0.485", "H -2.818 -1.836 0.070", "H -1.884 1.403 -0.361", "H 0.029 1.382 -0.003", "H 2.526 -0.338 2.260", "H 0.510 -1.420 0.095", "H -2.180 0.572 1.585", "H 0.184 -1.074 -1.832", "H 1.686 -0.994 -1.422", "H 2.285 0.754 -0.439", "H 3.449 0.795 -1.478", "H 3.664 -0.491 0.589", "H 3.895 -1.751 1.477"], "held point 1": ["F -3.645 0.277 -1.728", "B -2.541 -0.445 -1.672", "F -2.581 -1.669 -1.184", "F -1.412 0.040 -2.150", "O -2.743 0.462 1.282", "Si -4.213 -0.084 1.783", "O -1.294 2.524 0.060", "O 1.974 -0.925 1.772", "P 0.693 -0.542 0.897", "O 0.622 -1.636 -0.264", "O -0.503 -0.755 1.781", "O 0.879 0.831 0.291", "O 2.100 -1.141 -2.417", "O 4.302 -0.437 0.571", "O 3.020 1.147 -1.247", "H -5.223 0.874 1.276", "H -4.506 -1.438 1.245", "H -4.295 -0.146 3.266", "H -1.968 1.936 0.459", "H -0.482 1.967 0.105", "H 2.857 -0.743 1.332", "H 1.194 -1.454 -1.069", "H -1.892 -0.040 1.492", "H 2.535 -0.292 -2.160", "H 2.824 -1.779 -2.512", "H 4.021 0.226 -0.104", "H 4.918 0.032 1.153", "H 3.161 2.046 -1.577", "H 2.197 1.164 -0.681"], "intermediate 1": ["F -2.777 2.508 -0.390", "B -1.836 2.692 -1.296", "F -1.815 1.952 -2.386", "F -0.928 3.631 -1.118", "O -0.266 0.857 0.929", "Si -0.601 1.726 2.302", "O 1.373 1.254 -1.204", "O 1.734 -2.506 -0.926", "P 2.233 -1.806 0.422", "O 1.016 -1.364 1.222", "O 3.041 -0.502 -0.044", "O 3.196 -2.726 1.093", "O 0.069 -0.983 -2.302", "O -1.250 -2.852 1.099", "O -2.071 -0.778 -0.561", "H -1.829 1.216 2.962", "H -0.813 3.133 1.895", "H 0.533 1.637 3.256", "H 1.635 2.149 -1.465", "H 0.751 1.350 -0.445", "H 1.071 -1.959 -1.456", "H 0.247 -0.014 1.046", "H 2.481 0.191 -0.493", "H 0.509 -0.125 -2.125", "H -0.754 -0.942 -1.754", "H -1.049 -3.681 0.640", "H -0.378 -2.384 1.173", "H -1.914 -1.589 -0.024", "H -1.608 -0.085 -0.048"], "held point 2": ["F 2.097 -0.764 4.086", "B 1.643 -1.880 3.549", "F 2.489 -2.764 3.053", "F 0.349 -2.131 3.535", "O -1.566 -0.340 -1.827", "Si -1.057 0.167 -3.314", "O 1.603 -0.579 0.740", "O 0.002 0.947 2.160", "P -1.510 0.897 1.648", "O -1.952 -0.641 1.760", "O -1.547 1.303 0.182", "O -2.348 1.684 2.599", "O 2.388 1.066 -1.298", "O 0.367 2.842 -0.911", "O -0.580 -2.116 -0.047", "H -1.637 -0.760 -4.314", "H -1.517 1.553 -3.582", "H 0.424 0.127 -3.429", "H 0.946 -1.217 0.386", "H 1.908 -0.045 -0.036", "H 0.644 0.392 1.610", "H -1.476 -1.252 1.134", "H -1.568 0.310 -1.052", "H 2.269 0.648 -2.164", "H 1.656 1.733 -1.234", "H -0.361 2.311 -0.490", "H -0.027 3.228 -1.707", "H -0.928 -1.654 -0.849", "H -0.713 -3.065 -0.189"]}, "run_times": ["search by a learned potential (OrbMol-v2) plus a model of solvation (29 atoms): 1,098 s on 32 vCPUs (AMD EPYC).", "convergence of saddles, with the descents to their ends, by B3LYP-D4 in C-PCM water, in PySCF, 3 runs (29 atoms): 993 to 1,336 s each on 16 vCPUs (AMD EPYC, Intel Xeon).", "relaxation of the lowest candidates by B3LYP-D4 in C-PCM water, in PySCF, 3 runs (29 atoms): 568 to 848 s each on 16 vCPUs (AMD EPYC, Intel Xeon).", "vibrations by B3LYP-D4 in C-PCM water, in PySCF, 6 runs (29 atoms): 792 to 1,277 s each on 32 vCPUs (AMD EPYC, Intel Xeon).", "search by a learned potential (OrbMol-v2) plus a model of solvation, 4 runs (3 to 9 atoms): 10 to 36 s each on 4 vCPUs (AMD EPYC).", "relaxation of the lowest candidates by B3LYP-D4 in C-PCM water, in PySCF, 4 runs (3 to 9 atoms): 17 to 159 s each on 4 vCPUs (AMD EPYC, Intel Xeon).", "vibrations by B3LYP-D4 in C-PCM water, in PySCF, 4 runs (3 to 9 atoms): 7 to 110 s each on 4 vCPUs (AMD EPYC).", "search by a learned potential (OrbMol-v2) plus a model of solvation (20 atoms): 636 s on 16 vCPUs (Intel Xeon).", "relaxation of the lowest candidates by B3LYP-D4 in C-PCM water, in PySCF (20 atoms): 182 s on 8 vCPUs (AMD EPYC).", "vibrations by B3LYP-D4 in C-PCM water, in PySCF (20 atoms): 343 s on 16 vCPUs (AMD EPYC).", "def2-TZVPD single points in PySCF, in four functionals in SMD water, and in ωB97M-V also in C-PCM and a vacuum, 6 runs (29 atoms): 793 to 993 s each on 8 vCPUs (AMD EPYC, Intel Xeon).", "def2-TZVPD single points in PySCF, in four functionals in SMD water, and in ωB97M-V also in C-PCM and a vacuum, 5 runs (3 to 20 atoms): 18 to 464 s each on 4 vCPUs (AMD EPYC, Intel Xeon)."]}